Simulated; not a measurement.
{"formula": "CuCoS4", "space_group": "P2/m", "property": "plasma frequency and Fermi velocity", "method": {"name": "r²SCAN", "program": "The DFT code and BoltzTraP2 26.3.1", "known_error": "In our tests on 28 metals, its plasma frequencies missed the measured ones by 13% in the median and were mostly too high, most of all in the magnets Fe and FeSn, at 1.7 and 2.6 times the measured."}, "notes": ["BoltzTraP2 interpolated the bands from 1540 irreducible k-points. The sums over the Fermi surface are at 300 K, without spin–orbit coupling. The plasma frequency is Drude's, unscreened. All electrons are taken to have one mean free path λ, which isn't calculated. Correlations that make electrons heavier are left out.", "These are the figures of the magnetic order that is given, and can change much with that order.", "The remaining notes are on the crystal's structure and ground state.", "Without a U, r²SCAN can turn an insulating sulfide or selenide with moments into a metal, as r²SCAN did GaV₄S₈ in our tests, though most such metals had no gap in HSE06 either.", "r²SCAN can give a metal moments that are too large, or that the real one lacks, and can choose the wrong order."], "caution": "The crystal's structure or ground state is in some doubt; see the notes after the results.", "values": {"plasma_frequency_eV": 3.76, "rms_fermi_velocity_1e5_m_per_s": 4.65, "resistivity_times_mean_free_path_1e-16_ohm_m2": 17.2, "lowest_plasma_frequency_eV": 3.29, "highest_plasma_frequency_eV": 4.21, "resistivity_times_mean_free_path_along_best_axis_1e-16_ohm_m2": 13.8, "resistivity_times_mean_free_path_along_worst_axis_1e-16_ohm_m2": 20.5, "spin_polarisation_of_current_percent": 54}, "structure": {"cell": {"a": 4.635, "b": 3.55, "c": 5.627, "beta": 90.07}, "sites": [["Cu", "1a", 0, 0, 0], ["Co", "1h", 0.5, 0.5, 0.5], ["S", "2m", 0.1871, 0, 0.6009], ["S", "2n", 0.3312, 0.5, 0.1179]], "relaxed_in": "r²SCAN", "starting_structure": "a calculated one from the Open Quantum Materials Database"}, "ground_state": {"method": "r²SCAN", "program": "dft", "energy_above_hull_meV_per_atom": 44, "magnetic_order": "ferromagnetic"}, "notes_on_the_results": {"notes": ["The plasma frequency is 4.21 eV at 3° from the normal to the bc plane, 3.72 along b and 3.29 at 3° from c, with a root mean square of 3.76.", "The resistivity times λ is 13.8 × 10⁻¹⁶ Ω m² at 7° from the normal to the bc plane, 18.8 along b and 20.5 at 7° from c, with a harmonic mean of 17.2.", "The mean plasma frequency is 3.30 eV for the majority spin and 1.81 eV for the minority spin, which add in squares. In these sums the two spins have 0.23 and 0.15 states per eV and atom, with root-mean-square velocities of 5.26 and 3.55 × 10⁵ m/s. With one relaxation time, the current's spin polarisation is 54%, in favour of the majority spin.", "The remaining notes are on the crystal's structure and ground state.", "Another structure of this formula, one from the Materials Project in space group P2_1/c, lies 8 meV per atom below the crystal."]}, "run_times": {"this_property": ["r²SCAN single point with band energies, 6 runs (6 atoms, 1,152 k-points, spin-polarised): from 20 s (bands at 210 k-points) to 56 s (bands at 574 k-points) on 16 vCPUs (Intel Xeon), summing to 3.4 min.", "BoltzTraP2, band interpolation and Boltzmann transport, 3 runs (6 atoms, 6 bands): from 8 s (210 irreducible k-points) to 16 s (1,540 irreducible k-points) on 4 vCPUs (AMD EPYC), summing to 33 s.", "Together these used 57 vCPU-minutes."]}}